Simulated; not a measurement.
{"formula": "ScNbNi2Sn2", "space_group": "R3m", "property": "Seebeck coefficient against doping and temperature", "of": {"carriers": "electrons"}, "method": {"name": "Boltzmann equation at a constant relaxation time, on r²SCAN's bands with spin–orbit coupling", "program": "The DFT code and BoltzTraP2 26.3.1", "known_error": "In our tests on 18 doped crystals with gaps under 1 eV in r²SCAN, it missed 76 measured coefficients by 24 μV/K in the median, and nine in ten by under 100."}, "notes": ["In an intermetallic compound of a transition metal, HSE06 can make the gap far too wide.", "The undoped values hang on the gap, and the coefficient above all on the assumption that electrons and holes have the same relaxation time. At 300 K they hold only for a perfect crystal, since a real one's defects can outnumber so few carriers.", "Each mass is that of one parabolic band with as many electrons and the same conductivity or Seebeck coefficient. Those are of the electrons alone, and count the undoped crystal's own among them.", "The values without an axis are for grains of all orientations side by side.", "While one sign of carrier conducts, the coefficient depends on how the relaxation time changes with energy, and not on its length. The second set of values has scattering in proportion to the density of states, which in doped crystals missed measurements by more, nearly always falling short, and sometimes had the wrong sign.", "The highest power factor is sought among the dopings of 10¹⁷ to 10²¹ per cm³ that give the coefficient the carriers' own sign, and leave the Fermi level within 0.5 eV of the gap.", "Doping only moves the Fermi level in the static crystal's bands, which is crude at 10²¹ per cm³. Phonon drag and polarons are left out, and whether the crystal can be so doped or so heated isn't calculated.", "The remaining notes are on the crystal's structure and ground state.", "In an intermetallic compound, boride, carbide or silicide of a transition metal, the gap in r²SCAN can be too wide as well as too narrow."], "caution": "Some of these results are doubtful; see the notes after them.", "values": {"net_doping_per_cm3": [1e+18, 1e+19, 1e+20, 1e+21], "seebeck_coefficient_microvolt_per_K": {"300 K": [-624, -426, -230, -70], "600 K": [-288, -469, -306, -123], "900 K": [-148, -211, -322, -157]}, "seebeck_coefficient_with_scattering_by_density_of_states_microvolt_per_K": {"300 K": [-592, -394, -200, -45], "600 K": [-261, -431, -268, -86], "900 K": [-154, -206, -284, -115]}, "seebeck_coefficient_by_axis_microvolt_per_K": {"a": {"300 K": [-625, -427, -232, -71], "600 K": [-199, -459, -308, -126], "900 K": [-78, -151, -317, -161]}, "c": {"300 K": [-620, -422, -227, -67], "600 K": [-556, -490, -301, -117], "900 K": [-393, -399, -333, -148]}}, "conductivity_over_relaxation_time_1e18_per_ohm_m_s": {"300 K": [0.033, 0.33, 3.3, 31], "600 K": [0.12, 0.34, 3.1, 29], "900 K": [0.97, 1.1, 3.0, 26]}, "conductivity_over_relaxation_time_by_axis_1e18_per_ohm_m_s": {"a": {"300 K": [0.033, 0.33, 3.3, 32], "600 K": [0.13, 0.34, 3.2, 30], "900 K": [1.1, 1.2, 3.1, 27]}, "c": {"300 K": [0.033, 0.33, 3.2, 29], "600 K": [0.087, 0.32, 3.0, 27], "900 K": [0.65, 0.77, 2.7, 24]}}, "undoped_seebeck_coefficient_microvolt_per_K": {"300 K": -286, "600 K": -188, "900 K": -140}, "undoped_seebeck_coefficient_with_scattering_by_density_of_states_microvolt_per_K": {"300 K": -41, "600 K": -169, "900 K": -148}, "undoped_seebeck_coefficient_by_axis_microvolt_per_K": {"a": {"300 K": -107, "600 K": -85, "900 K": -70}, "c": {"300 K": -894, "600 K": -548, "900 K": -392}}, "undoped_conductivity_over_relaxation_time_1e18_per_ohm_m_s": {"300 K": 0.00027, "600 K": 0.11, "900 K": 0.97}, "undoped_conductivity_over_relaxation_time_by_axis_1e18_per_ohm_m_s": {"a": {"300 K": 0.00032, "600 K": 0.12, "900 K": 1.1}, "c": {"300 K": 0.00019, "600 K": 0.071, "900 K": 0.64}}, "undoped_carriers_of_each_sign_per_cm3": {"300 K": 5200000000000000.0, "600 K": 2.2e+18, "900 K": 2.2e+19}, "fermi_level_above_the_conduction_band_bottom_eV": {"300 K": [-0.13, -0.07, 0.0, 0.13], "600 K": [-0.25, -0.18, -0.06, 0.11], "900 K": [-0.26, -0.24, -0.13, 0.08]}, "conductivity_mass_in_electron_masses": {"300 K": [0.86, 0.86, 0.86, 0.91], "600 K": [0.9, 0.9, 0.91, 0.97], "900 K": [0.99, 0.99, 1.0, 1.1]}, "seebeck_mass_in_electron_masses": {"300 K": [2.7, 2.7, 2.7, 2.4], "600 K": [2.5, 2.5, 2.5, 2.3], "900 K": [2.3, 2.3, 2.3, 2.2]}, "highest_power_factor_over_relaxation_time_1e10_W_per_m_K2_s": {"300 K": 20, "600 K": 46, "900 K": 65}, "doping_at_that_power_factor_per_cm3": {"300 K": 3e+20, "600 K": 6e+20, "900 K": 8e+20}, "seebeck_coefficient_at_that_power_factor_microvolt_per_K": {"300 K": -149, "600 K": -159, "900 K": -172}, "gap_of_these_bands_eV": 0.5}, "structure": {"cell": {"a": 4.255, "c": 20.932}, "sites": [["Sc", "3a", 0, 0, 0], ["Nb", "3a", 0, 0, 0.4976], ["Ni", "3a", 0, 0, 0.3787], ["Ni", "3a", 0, 0, 0.8703], ["Sn", "3a", 0, 0, 0.2492], ["Sn", "3a", 0, 0, 0.7491]], "relaxed_in": "r²SCAN", "starting_structure": "a calculated one from the Materials Project"}, "ground_state": {"method": "r²SCAN", "program": "dft", "energy_above_hull_meV_per_atom": 0, "magnetic_order": "none"}, "notes_on_the_results": {"notes": ["The undoped crystal's own electrons and holes change the coefficient by 10 μV/K or more up to 10¹⁹ per cm³ at 600 K and up to 10²⁰ at 900 K, and the second set's often at heavier doping and lower temperature too. Those values hang on the gap, and on giving electrons and holes the same relaxation time. HSE06 gives these bands a gap of 0.60 eV.", "The bands have a gap of 0.50 eV, against a gap of 0.54 eV without spin–orbit coupling.", "Within 0.3 eV of their bottom, the conduction bands have minima at the zone-boundary point k = (0, 0.5, 1) (3 valleys). Here k is in the reciprocal axes of the conventional cell. Valleys with a barrier of under 15 meV between them count as one. Where two bands cross, the interpolation can make the crossing look like a valley.", "The sums count the calculated bands' states within 1.2 eV of the band edges, with BoltzTraP2's limit on the Fermi function's argument (fd._FD_XMAX) set to 60. For the second set, our script finds the mean squared velocity at each energy in bins of 0.005 meV, on up to eight randomly shifted k-meshes.", "BoltzTraP2 interpolated the bands from 302 k-points that symmetry leaves distinct, and misses further points near the edges by about 1 meV. As a check, the sums were repeated with those further points in the interpolation, with other random shifts. That changes the given tables of Seebeck coefficients and conductivities by 2% or less, with a coefficient's size taken as at least 86 μV/K and at most 500."]}, "run_times": {"this_property": ["r²SCAN+SOC single point with band energies, 3 runs (6 atoms, 196 k-points): from 14 s (bands at 48 k-points) to 21 s (bands at 159 k-points) on 16 vCPUs (AMD EPYC), summing to 54 s.", "BoltzTraP2, band interpolation and Boltzmann transport, 2 runs (6 atoms, 16 bands): 32 s (342 irreducible k-points) and 34 s (302 irreducible k-points) on 4 vCPUs (AMD EPYC).", "BoltzTraP2, band interpolation and search for valleys (6 atoms, 16 bands, 302 irreducible k-points): 4 s on 4 vCPUs (Intel Xeon).", "Together these used 19 vCPU-minutes."]}}